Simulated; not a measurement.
{"formula": "NbV2W", "space_group": "P4/mmm", "property": "optical response and colour of a metal", "method": {"name": "r²SCAN", "program": "dft", "known_error": "In our tests on 21 metals, its reflectance near 633 nm missed the measured one by 4 percentage points in the median, but by 19 to 28 in copper, TiN and AuAl₂, and in an earlier test by 38 in VN."}, "notes": ["The spectrum is that of independent particles, without local fields or spin–orbit coupling. The free electrons' damping isn't calculated, but taken as 0.1 eV. The transitions between bands are smeared by 0.1 eV, and their lifetimes, which would smooth peaks and dips, are left out.", "A reflectance is a flat surface's at normal incidence, and the colour is that of its mirror reflection in daylight. They and ε are means over polarisations. The film is free-standing and has that mean ε, and the sunlight is AM1.5G. The sphere is far smaller than the wavelength, and a value for a range is a mean over photon energy.", "These are the figures of the magnetic order that is given, and can change much with that order. The plasma energy and colour can be far off if the moments are false.", "The lowest plasmon is taken as the first energy at which ε₁ rises through zero with an ε₂ under 2, or under 5 if that zero is sharp. The strongest peak of energy loss can lie far higher. Over 8 eV ε₁ often grazes zero, so the plasmon can be many eV wide, and another zero could have counted. Its energy hasn't been tested against measurement."], "caution": "The crystal's structure or ground state is in some doubt; see the notes after the results.", "values": {"unscreened_plasma_energy_of_free_electrons_eV": 6.18, "least_unscreened_plasma_energy_over_polarisations_eV": 5.11, "polarisation_of_plasmon_and_onset": "across c", "lowest_plasmon_eV": 11.16, "interband_onset_eV": null, "reflectance_percent": {"450 nm": 57, "550 nm": 57, "633 nm": 56, "650 nm": 56}, "permittivity_at_633_nm": {"ε1": 1.9, "ε2": 25}, "interband_ε2": {"0.5 eV": 131, "0.75 eV": 50, "1 eV": 25, "1.25 eV": 23, "1.5 eV": 23, "2 eV": 25, "3 eV": 20, "5 eV": 20}, "colour_CIELAB": {"L*": 80, "a*": -1, "b*": 0, "C*": 1}, "sunlight_absorbed_by_an_opaque_piece_percent": 34, "daylight_through_a_10_nm_film_percent": 17, "width_of_hyperbolic_range_eV": 0.0, "absorption_of_a_small_sphere_in_water_um2_per_um3": {"400 to 700 nm": 11, "700 to 1350 nm": 4.8}, "mean_interband_ε2_from_800_to_2500_nm": 41}, "structure": {"cell": {"a": 3.101, "c": 6.271}, "sites": [["Nb", "1a", 0, 0, 0], ["V", "2h", 0.5, 0.5, 0.2605], ["W", "1b", 0, 0, 0.5]], "relaxed_in": "r²SCAN", "starting_structure": "a calculated one from the Alexandria database"}, "ground_state": {"method": "r²SCAN", "program": "dft", "energy_above_hull_meV_per_atom": 80, "magnetic_order": "antiferromagnetic", "kind_of_order_is_decided_in_this_method": false}, "notes_on_the_results": {"notes": ["The free electrons' plasma energy is 6.18 eV (6.6 across c and 5.1 along c). The plasmon is given for light polarised across c, where the crystal conducts best. That polarisation's ε₁ first rises through zero at 1.85 eV, but with an ε₂ of 22 that is too damped to count as a plasmon. The lowest zero that is sharp, or has little loss, is the plasmon at 11.16 eV.", "Up to 8 eV, the mean ε₂ of the transitions between bands has a local peak of 21 at 4.8 eV. For light polarised across c, the ε₂ of the transitions between bands is already over 1 at 0.3 eV, the lowest energy that is looked at, so no onset is given. A clear window, in which it stays under 1 just above the plasmon, is looked for only where the plasmon lies under 5 eV.", "At 633 nm, depending on the polarisation, it reflects 55% across c and 58% along c, a contrast of 4 points by the unrounded values.", "The absorption of a small sphere of it in water has no strong, clear peak between 0.5 and 5 eV, but rises to 24 μm² per μm³ by 5 eV. The sphere's plasmon needs ε₁ near −3.5 and a small ε₂.", "From 2.20 eV to 2.50 eV, ε₁ is negative for one polarisation and positive for another, and that is the widest of several such stretches. But to count as hyperbolic it has to be larger in size than ε₂ in both, and no such range is 0.05 eV wide. Within that stretch it comes nearest at 2.44 eV, where ε is 1.0 + 26i across c and −1.1 + 27i along c.", "The remaining notes are on the crystal's structure and ground state.", "The magnetic order is undecided, since the lowest states are too close to rank with confidence. DFT often gives a metal weak moments that the real one lacks, so this one's may not be real."]}, "run_times": {"this_property": ["r²SCAN single point with independent-particle optics (8 atoms, 1,944 k-points, 134 bands, k·p interpolation between the k-points, spin-polarised): 1.7 min on 16 vCPUs (Intel Xeon)."]}}